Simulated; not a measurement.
{"formula": "Au2B2SeS3", "space_group": "C2", "property": "dielectric response", "method": {"name": "r²SCAN perturbation theory, at 0 K", "program": "dft", "known_error": "In our tests against measurements, in r²SCAN, electronic permittivities over 5, in transition metals' compounds, were typically 16% too high (12 crystals)."}, "notes": ["The indices and the reflectance, at normal incidence, hold well below the gap and above the vibrations, and the polarisability is by Clausius and Mossotti's relation. A single permittivity is a mean over directions, and the single index and the reflectance follow from the mean electronic permittivity. The principal indices are listed lowest first, and the birefringence is their spread.", "Tensors have x along a and y in the plane of a and b, and a Born tensor is that of the atom at its site's listed position, with a row for each direction of the field. An element's sites are numbered in the structure's order.", "The listed frequencies are harmonic, at Γ and transverse, with each degenerate set given once, and a negative one is imaginary. Stability away from Γ wasn't calculated.", "The values leave out spin–orbit coupling.", "The remaining notes are on the crystal's structure and ground state.", "The gap in r²SCAN is typically 20 to 30% too narrow, by our tests.", "With spin–orbit coupling a gap in r²SCAN is usually too narrow, so it needn't be nearer the real one than the gap without."], "caution": "Some of these results are doubtful; see the notes after them.", "structure": {"cell": {"a": 10.581, "b": 5.369, "c": 5.576, "beta": 122.32}, "sites": [["Au", "4c", 0.1214, 0, 0.8038], ["B", "4c", 0.1324, 0.5211, 0.3888], ["Se", "2a", 0, 0.7155, 0], ["S", "2b", 0, 0.3689, 0.5], ["S", "4c", 0.2295, 0.2528, 0.3184]], "relaxed_in": "r²SCAN", "starting_structure": "a guess, made by putting other elements into a known structure and scaling its cell"}, "values": {"static_permittivity": null, "electronic_permittivity": 9.44, "ionic_permittivity": null, "refractive_index": 3.07, "principal_refractive_indices": [2.887, 3.079, 3.241], "birefringence": 0.354, "reflectance_below_the_gap": 0.259, "electronic_polarisability_Å3_per_formula_unit": 23.6, "static_permittivity_tensor": null, "electronic_permittivity_tensor": [[9.76, 0, -1.03], [0, 9.48, 0], [-1.03, 0, 9.07]], "born_charges_e": [{"site": "Au", "mean": 1.1, "tensor": [[0.98, 0.17, -0.27], [0.01, 1.21, -0.07], [-0.22, -0.15, 1.11]]}, {"site": "B", "mean": 2.02, "tensor": [[2.23, -0.22, -0.31], [0.31, 1.91, 0.03], [-0.01, -0.09, 1.91]]}, {"site": "Se", "mean": -1.24, "tensor": [[-0.7, 0, 0.33], [0, -1.16, 0], [-0.2, 0, -1.86]]}, {"site": "S1", "mean": -1.7, "tensor": [[-2.64, 0, 0.67], [0, -1.19, 0], [0.59, 0, -1.28]]}, {"site": "S2", "mean": -1.65, "tensor": [[-1.54, 0.58, 0.09], [0.68, -1.94, 0.18], [0.04, 0, -1.46]]}], "infrared_active_frequencies_cm-1": [-24, 54, 56, 64, 106, 122, 204, 231, 245, 264, 272, 320, 331, 348, 389, 467, 514, 524, 557, 611, 644], "permittivity_that_each_adds": null, "other_optical_frequencies_cm-1": [], "highest_polar_longitudinal_frequency_cm-1": 663}, "ground_state": {"method": "r²SCAN", "program": "dft", "energy_above_hull_meV_per_atom": 252, "magnetic_order": "none"}, "notes_on_the_results": {"notes": ["The static permittivity is too unsure to count as a result. A vibration at Γ is imaginary, at 24i cm⁻¹, so in r²SCAN the crystal would distort, unless zero-point motion or heat holds it. The ions' response holds only at a minimum. Moving the atoms along the vibration at 24i cm⁻¹ would lower the space group to P1. From the electrons and the real vibrations alone, the static permittivity would be 12.2 along b, and from 10.8 to 13.9 in the plane of a and c, with a mean of 12.3. That leaves out a polar vibration that came out imaginary or at zero, so a real crystal's value may be far higher for a field along that vibration's dipole.", "The lowest optical vibration's kinetic energy is 73% Au, 13% Se and 11% S, and the highest one's 88% B and 12% S.", "By site, the lowest vibration's kinetic energy is 73% Au, 13% Se and 10% S2.", "The remaining notes are on the crystal's structure and ground state.", "The crystal's relaxation moved far from the starting structure.", "Started from a learned potential's guess instead, DFT relaxes the crystal into another form, with space group C2 and 16.65 Å³ per atom, which is 5 meV per atom lower, and which the energy above the hull doesn't count."]}, "run_times": {"this_property": ["r²SCAN DFPT Γ-point phonons, permittivity and Born charges with their ground state (8 atoms, 120 k-points, 294-point k-mesh for the density and further k-points of its own for the field's response): 76 s on 16 vCPUs (Intel Xeon).", "r²SCAN DFPT Γ-point phonons with their ground state (8 atoms, 432 k-points): 73 s on 16 vCPUs (Intel Xeon).", "Together these used 40 vCPU-minutes."]}}